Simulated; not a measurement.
{"fragment": "H2O", "formula": "H2O", "covered_by": "dmpd*, 2 in the cell, or 1.3 a nm²", "abbreviations": {"dmpd": "2,4-dimethylpentadienyl, C7H11"}, "face": "Ru(0001)", "about": "Part of a network of reactions for the thermal atomic layer deposition of Ru on itself. The slab was cut from the crystal at rev-vdW-DF2's lattice (a = 2.711, c = 4.276 Å), and is 6.4 Å thick, with its lowest 50% of atoms held. In rev-vdW-DF2's tests of this slab with Cl, CO and an adatom, a finer k-mesh than the energies' moved an energy of adsorption by up to 0.01 eV (0.5%), a wider cell (where the site was the same) by 0.01 eV (0.6%), and more held layers by 0.07 eV (3.3%), where the percentages are of those energies' mean size.", "method": "Plane-wave PAW DFT in our DFT code. rev-vdW-DF2 made the structures and vibrations, from starts that learned potentials proposed, and r²SCAN+rVV10, optB88-vdW and RPBE are single points on those structures. optB88-vdW is close kin to rev-vdW-DF2, so their agreement shows little. RPBE has no dispersion, so it binds large fragments too weakly, to the slab and to each other. A star marks what is adsorbed. Energies are electronic, with no zero-point energy unless they say so. PET-MAD ran with D3 dispersion. The slab is Ru100, with its lowest 50 atoms held, in a cell of 1.59 nm² by 25 Å, with a dipole correction. Its k-mesh is 2×2 shifted for structures and 3×3 shifted for energies, which are extrapolated from a Gaussian smearing of 0.2 eV. Each energy had a search for lower electronic states. rev-vdW-DF2's also tested for a magnet, and the other methods have spin only where it found one. In a bond or a structure the slab's atoms are marked (s) and the layer's (l), and z is from the slab's highest atom under the layer alone. Atoms count as bonded within 1.22 times the sum of their covalent radii plus 0.1 Å, and hollows of different stacking aren't told apart. Wavenumbers are with the slab held still, so by the reduced mass the stretch of a bond to one of its atoms is too low, by up to about half where that atom is much the lighter. The layer is held still too, so the stretch of a heavy atom's bond to one of its light atoms can be several times too low. The layer's copies are spectators, and whatever the equation names is added to them. Every structure has that same count, which stay whole on the slab but are arranged anew, and its energy is taken against the layer alone, as its own search arranged it, which needn't be the lowest way. What is added can squeeze the spectators into the rest of a small cell, which can cost more than on a wide face at this coverage. Only a metal atom that is added, bare or in a complex, may bond to spectators, and not if one of its ligands is their like. Any other bond to one counts as another species, and so as another step. Whether such a layer would form, or last at a process's temperature, isn't tested here.", "the_layer_alone_in_rev-vdW-DF2": {"copies_by_their_bonds": {"C to 1 Ru (×3); C to 3 Ru (×2); H to 1 Ru": 2}}, "known_errors": ["Against 9 binding energies of H, O and small molecules on Ru, Rh and Ir, derived from measurements, the mean absolute error was 0.33 eV (29% of the mean size) in rev-vdW-DF2, 0.49 (43%) in r²SCAN+rVV10, 0.33 (29%) in optB88-vdW and 0.29 (25%) in RPBE. In rev-vdW-DF2, all of them were too strong. RPBE's error is mostly that of NH₃ and two alkanes, which it binds too weakly or not at all. In rev-vdW-DF2, 7 differences between them of over 0.2 eV (0.61 on average) were 25% off, and 100% had the right sign. So rev-vdW-DF2 missed our pass mark (0.2 eV and 25%, with differences under 50% off and 85% right in sign). Trends between faces are barely tested. No measured case had a halogen, a precursor or a large ligand, or was on Mo or a compound.", "That check is of clean faces. Among spectators only two values were checked, water's binding among O on Ru and CO's barrier to burning among O on Rh (with 0.44 of a layer, against the measured 0.5), and the mean absolute error was 0.18 eV (20% of the mean size) in rev-vdW-DF2, 0.33 (37%) in r²SCAN+rVV10, 0.18 (21%) in optB88-vdW and 0.27 (30%) in RPBE. These are too few for a pass.", "A lower arrangement may exist. A fragment that is no step's reactant has seldom had such a start.", "Of 161 random states and tops on covered faces, a search twice as long from another seed found one lower by over 0.1 eV for 29 (18%), by 1.12 eV at most, and only a higher one for 25. It found one for 1 of the 2 that had none.", "In 14 random cases with no spin in the narrower cells, VASP's r²SCAN+rVV10 gave the saddles' heights over their two ends within 0.008 eV of this program's on average (1.0% of their mean size), and 0.04 eV at worst."], "search": "The learned potential PET-MAD relaxed 69 starts, and then 32 changes to the lowest. Another learned potential relaxed the lowest again. DFT relaxed 4 of the proposed structures.", "reaction": "H2O(g) → H2O*", "its_energy_eV": {"covered": {"rev-vdW-DF2": -0.52, "r²SCAN+rVV10": -0.65, "optB88-vdW": -0.53, "RPBE": -0.08, "range": "0.57 eV, 128% of their mean size (0.13 eV without RPBE)", "signs": "agree"}, "clean": {"rev-vdW-DF2": -0.61, "r²SCAN+rVV10": -0.74, "optB88-vdW": -0.61, "RPBE": -0.17}}, "rise_from_the_clean_face_eV": {"rev-vdW-DF2": 0.09, "r²SCAN+rVV10": 0.1, "optB88-vdW": 0.08, "RPBE": 0.09, "range": "0.02 eV, of values near zero (0.02 eV without RPBE)", "signs": "agree"}, "in_rev-vdW-DF2": {"bonded": "O to 1 Ru", "bonded_on_the_clean_face": "O to 1 Ru", "bonds_to_the_slab_Å": {"O1–Ru(s)": [2.33]}, "own_bonds_Å": {"O1–H2": 0.98, "O1–H3": 0.98}, "bader_charge_e": -0.01, "bader_charges_e": {"O1": -1.11, "H2": 0.55, "H3": 0.55}, "work_function_eV": {"the_layer_alone": 3.85, "with_it": 3.73}, "wavenumbers_cm-1": "67 97 127 221 518 534 1524 3457 3541", "to_the_nearest_spectators_Å": ["O1–H(l) 3.42", "H3–H(l) 4.74"], "structure_Å": "O1 0.00 0.00 2.22; H2 -0.81 0.55 2.30; H3 0.75 0.64 2.30; Ru(s) -0.01 -0.09 -0.11; H(l) 1.32 -3.16 2.08; H(l) 0.01 5.32 2.11"}, "notes": ["Some of the clean face's values are from a cell of another width."], "run_times": ["a search for a fragment's layers with the learned potential PET-MAD (244 atoms): 5,777 s on 16 vCPUs (AMD EPYC).", "anneals by molecular dynamics, and relaxations with a learned potential, and not DFT (136 atoms): 109 s on one shared H100.", "relaxations with a learned potential, and not DFT, 2 runs (136 to 139 atoms): 1 s each on one shared H100.", "rev-vdW-DF2 relaxation of a slab in our DFT code, 8 runs (136 to 139 atoms): 282 to 954 s each on 16 vCPUs (AMD EPYC, Intel Xeon).", "rev-vdW-DF2 single point on a slab in our DFT code, with a search for lower electronic states, 4 runs (136 to 139 atoms): 92 to 1,385 s each on 16 vCPUs (AMD EPYC, Intel Xeon).", "a search for a fragment's poses with the learned potential PET-MAD (103 atoms): 114 s on 16 vCPUs (AMD EPYC).", "a search for a fragment's poses among spectators with the learned potential PET-MAD (139 atoms): 813 s on 16 vCPUs (Intel Xeon).", "r²SCAN+rVV10 single point on a slab in our DFT code, with a search for lower electronic states, 2 runs (136 to 139 atoms): 489 to 507 s each on 16 vCPUs (AMD EPYC).", "optB88-vdW single point on a slab in our DFT code, with a search for lower electronic states, 2 runs (136 to 139 atoms): 119 to 145 s each on 16 vCPUs (AMD EPYC).", "RPBE single point on a slab in our DFT code, with a search for lower electronic states, 2 runs (136 to 139 atoms): 72 to 117 s each on 16 vCPUs (AMD EPYC).", "rev-vdW-DF2 force constants of an adsorbate by finite differences in our DFT code (139 atoms): 1,211 s on 16 vCPUs (Intel Xeon)."]}